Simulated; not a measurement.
{"formula": "Na3InCl6", "space_group": "P-31c", "property": "Seebeck coefficient against doping and temperature", "of": {"carriers": "electrons"}, "method": {"name": "Boltzmann equation at a constant relaxation time, on r²SCAN's bands with spin–orbit coupling and without rVV10", "program": "The DFT code and BoltzTraP2 26.3.1", "known_error": "In our only tests with gaps over 1 eV in r²SCAN, on three oxides and TiCoSb, whose gaps reach 2.2 eV, it fell short of all 14 measured coefficients, typically by a third. Our checks add no k-points between the lines that a note describes, so a value can occasionally be off by several times what they show, above all where many bands cross near an edge, as in a supercell."}, "notes": ["Each mass is that of one parabolic band with as many electrons and the same conductivity or Seebeck coefficient.", "The values without an axis are for grains of all orientations side by side.", "While one sign of carrier conducts, the coefficient depends on how the relaxation time changes with energy, and not on its length. The second set of values has scattering in proportion to the density of states, which in doped crystals missed measurements by more, nearly always falling short, and sometimes had the wrong sign.", "The highest power factor is sought among the dopings of 10¹⁷ to 10²¹ per cm³ that give the coefficient the carriers' own sign, and leave the Fermi level within 0.5 eV of the gap.", "Doping only moves the Fermi level in the static crystal's bands, which is crude at 10²¹ per cm³. Phonon drag and polarons are left out, and whether the crystal can be so doped or so heated isn't calculated.", "The remaining notes are on the crystal's structure and ground state.", "The gap of a halide in r²SCAN+rVV10 is typically 25 to 35% too narrow, by our tests."], "values": {"net_doping_per_cm3": [1e+18, 1e+19, 1e+20, 1e+21], "seebeck_coefficient_microvolt_per_K": {"300 K": [-464, -269, -105, -16], "600 K": [-558, -361, -176, -38], "900 K": [-616, -419, -226, -60]}, "seebeck_coefficient_with_scattering_by_density_of_states_microvolt_per_K": {"300 K": [-410, -217, -58, 42], "600 K": [-496, -299, -114, 36], "900 K": [-554, -356, -163, 10]}, "seebeck_coefficient_by_axis_microvolt_per_K": {"a": {"300 K": [-462, -268, -103, -7], "600 K": [-554, -356, -170, -22], "900 K": [-608, -410, -218, -44]}, "c": {"300 K": [-466, -272, -108, -26], "600 K": [-565, -368, -184, -55], "900 K": [-627, -429, -238, -78]}}, "conductivity_over_relaxation_time_1e18_per_ohm_m_s": {"300 K": [0.032, 0.32, 2.8, 13], "600 K": [0.026, 0.26, 2.3, 11], "900 K": [0.018, 0.18, 1.6, 8.3]}, "conductivity_over_relaxation_time_by_axis_1e18_per_ohm_m_s": {"a": {"300 K": [0.029, 0.29, 2.5, 10], "600 K": [0.023, 0.23, 2.0, 8.4], "900 K": [0.015, 0.15, 1.4, 6.5]}, "c": {"300 K": [0.039, 0.38, 3.5, 18], "600 K": [0.032, 0.32, 2.9, 15], "900 K": [0.023, 0.23, 2.1, 12]}}, "fermi_level_above_the_conduction_band_bottom_eV": {"300 K": [-0.07, -0.01, 0.08, 0.29], "600 K": [-0.21, -0.09, 0.05, 0.26], "900 K": [-0.39, -0.21, -0.02, 0.22]}, "conductivity_mass_in_electron_masses": {"300 K": [0.87, 0.88, 0.99, 2.2], "600 K": [1.1, 1.1, 1.2, 2.7], "900 K": [1.6, 1.6, 1.7, 3.4]}, "seebeck_mass_in_electron_masses": {"300 K": [0.79, 0.8, 0.82, 0.53], "600 K": [0.83, 0.83, 0.84, 0.63], "900 K": [0.86, 0.86, 0.86, 0.68]}, "highest_power_factor_over_relaxation_time_1e10_W_per_m_K2_s": {"300 K": 3.3, "600 K": 7.2, "900 K": 8.8}, "doping_at_that_power_factor_per_cm3": {"300 K": 5e+19, "600 K": 1e+20, "900 K": 2e+20}, "seebeck_coefficient_at_that_power_factor_microvolt_per_K": {"300 K": -142, "600 K": -165, "900 K": -182}, "gap_of_these_bands_eV": 4.58}, "structure": {"cell": {"a": 6.825, "c": 12.326}, "sites": [["Na", "2a", 0, 0, 0.25], ["Na", "4f", "1/3", "2/3", 0.5377], ["In", "2c", "1/3", "2/3", 0.25], ["Cl", "12i", 0.0444, 0.3608, 0.1279]], "relaxed_in": "r²SCAN+rVV10", "starting_structure": "a calculated one from the Materials Project"}, "ground_state": {"method": "r²SCAN+rVV10", "program": "dft", "energy_above_hull_meV_per_atom": 0, "magnetic_order": "none"}, "notes_on_the_results": {"notes": ["The bands have a gap of 4.58 eV, against a gap of 4.58 eV without spin–orbit coupling.", "The sums count the calculated bands' states within 1.2 eV of the band edges, with BoltzTraP2's limit on the Fermi function's argument (fd._FD_XMAX) set to 60. For the second set, our script finds the mean squared velocity at each energy in bins of 0.005 meV, on up to eight randomly shifted k-meshes.", "BoltzTraP2 interpolated the bands from 422 k-points that symmetry leaves distinct, and misses further points near the edges by about 1 meV. The crystal's lattice planes lie up to 12.3 Å apart, so each k-point near a band edge was put on a line of 16 across the zone, at right angles to those planes. As a check, the sums were repeated with lines of half as many, and with a Fourier series that is smoother from one line to the next, each time with other random shifts. That changes the given tables of Seebeck coefficients and conductivities by 4% or less, with a coefficient's size taken as at least 86 μV/K and at most 500."]}, "run_times": {"this_property": ["r²SCAN single point, 2 runs (20 atoms): 9 s (32 k-points) and 13 s (75 k-points) on 4 vCPUs (AMD EPYC).", "r²SCAN single point with band energies (20 atoms, 32 k-points, bands at 25 k-points): 6 s on 16 vCPUs (AMD EPYC).", "r²SCAN single point with band energies (20 atoms, 32 k-points, bands at 16 k-points): 16 s on 4 vCPUs (AMD EPYC).", "r²SCAN+SOC single point with band energies, 3 runs (20 atoms, 32 k-points): from 11 s (bands at 3 k-points) to 34 s (bands at 50 k-points) on 16 vCPUs, summing to 63 s.", "r²SCAN+SOC single point with band energies, 2 runs (20 atoms, 32 k-points): 1.8 min (bands at 196 k-points) and 3.5 min (bands at 195 k-points) on 16 vCPUs (Intel Xeon).", "BoltzTraP2, band interpolation and Boltzmann transport, 3 runs (20 atoms, 26 bands): from 17 s to 26 s (both of those: 422 irreducible k-points) on 4 vCPUs (AMD EPYC), summing to 61 s.", "Together these used 1.8 vCPU-hours."]}}